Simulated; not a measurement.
{"formula": "Zr2CSb", "space_group": "P6_3/mmc", "property": "plasma frequency and Fermi velocity", "method": {"name": "r²SCAN", "program": "The DFT code and BoltzTraP2 26.3.1", "known_error": "In our tests on 28 metals, its plasma frequencies missed the measured ones by 13% in the median and were mostly too high, most of all in the magnets Fe and FeSn, at 1.7 and 2.6 times the measured."}, "notes": ["BoltzTraP2 interpolated the bands from 5070 irreducible k-points. The sums over the Fermi surface are at 300 K, without spin–orbit coupling. The plasma frequency is Drude's, unscreened. All electrons are taken to have one mean free path λ, which isn't calculated. Correlations that make electrons heavier are left out."], "values": {"plasma_frequency_eV": 4.84, "rms_fermi_velocity_1e5_m_per_s": 5.75, "resistivity_times_mean_free_path_1e-16_ohm_m2": 12.5, "lowest_plasma_frequency_eV": 4.0, "highest_plasma_frequency_eV": 5.21, "resistivity_times_mean_free_path_along_best_axis_1e-16_ohm_m2": 10.8, "resistivity_times_mean_free_path_along_worst_axis_1e-16_ohm_m2": 18.2}, "structure": {"cell": {"a": 3.459, "c": 13.926}, "sites": [["Zr", "4f", "1/3", "2/3", 0.5876], ["C", "2a", 0, 0, 0], ["Sb", "2c", "1/3", "2/3", 0.25]], "relaxed_in": "r²SCAN", "starting_structure": "a calculated one, made by putting other elements into a structure from the Materials Project or the Crystallography Open Database and relaxing it with the learned potential PET-OMat"}, "ground_state": {"method": "r²SCAN", "program": "dft", "energy_above_hull_meV_per_atom": 13, "magnetic_order": "none"}, "notes_on_the_results": {"notes": ["The plasma frequency is 5.21 eV in the ab plane and 4.00 along c, with a root mean square of 4.84. On their own k-mesh, these sums have 0.49 states per eV and atom at the Fermi level.", "The resistivity times λ is 10.8 × 10⁻¹⁶ Ω m² in the ab plane and 18.2 along c, with a harmonic mean of 12.5."]}, "run_times": {"this_property": ["r²SCAN single point with band energies, 2 runs (8 atoms, 363 k-points): 9 s (bands at 72 k-points) and 13 s (bands at 120 k-points) on 4 vCPUs (AMD EPYC).", "r²SCAN single point with band energies, 11 runs (8 atoms, 363 k-points): from 8 s (bands at 300 k-points) to 22 s (bands at 1,690 k-points) on 16 vCPUs (AMD EPYC), summing to 2.6 min.", "BoltzTraP2, band interpolation and Boltzmann transport, 5 runs (8 atoms, 7 bands): from 5 s (120 irreducible k-points) to 30 s (1,827 irreducible k-points) on 4 vCPUs (AMD EPYC), summing to 67 s.", "BoltzTraP2, band interpolation and Boltzmann transport (8 atoms, 7 bands, 5,070 irreducible k-points): 3.4 min on 32 vCPUs (AMD EPYC).", "Together these used 2.6 vCPU-hours."]}}